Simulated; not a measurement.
{"property": "formation energy and charge levels of a defect in a 2D semiconductor or insulator", "host": "monolayer h-BN (honeycomb)", "formula": "BN", "defect": "an adatom of Hf", "symbol": "Hf_ad", "series": ["Adatoms on monolayer h-BN, with what is put in changing", "Monolayers with Hf as an adatom, with the host changing"], "method": "Plane-wave PAW DFT in our DFT code, on a free-standing monolayer that repeats only in its plane, with no symmetry and no vibrations. r²SCAN+rVV10 made 122 rough relaxations in a cell of 50 sites at one k-point, from different sites, remade bonds, random moves and net spins, and from the lowest neutral shapes among 120 relaxations in the learned potential PET-MAD and in another. r²SCAN+rVV10 relaxed the lowest few at each charge in the main cell of 162 sites at Γ, and HSE06, which has no dispersion here, relaxed the lowest few of those, and each charge's shape at the next. r²SCAN+rVV10 also tried HSE06's lowest. rev-vdW-DF2 relaxed only r²SCAN+rVV10's lowest, or failing that HSE06's. Each of these three functionals has its own lattice, which is held. Forces were brought under 0.025 eV/Å. The charges from −2 to +2 were tried. The screened hybrid is a single point on HSE06's structure. It is r²SCAN with a share of exact exchange that follows the sheet's calculated screening, from 18% at short range to 100% at long range. Spin–orbit coupling is only in the values that name it, which are single points with any moment along the normal. Each listed charge's lowest state in the main cell was tested by our DFT code's search for lower electronic states. A charged cell is corrected to a lone defect by our own form of the dielectric-slab correction (after Komsa and others, Phys. Rev. X 4, 031044), with r²SCAN+rVV10's static polarisabilities and the far atoms' potentials.", "lab_check_and_known_error": "This kind missed its lab check for levels, sites and ionisation energies, and passed it for the type of doping. The levels were measured by tunnelling in Mo and W dichalcogenides on substrates, while these sheets are free, and are themselves uncertain by 0.1 to 0.35 eV. With spin–orbit shifts added, HSE06's one-electron levels missed 21 measured depths by 0.30 eV on average (14% of the gap, against a mark of 10%), mostly by being shallower, and ordered 87% of clearly different pairs rightly. Its charge transition levels missed 12 by 0.29 eV (15%), the screened hybrid's by 0.27 (14%), and both ordered only 55% rightly. HSE06 had the measured type of doping in 24 of 26 cases, and the site, shape or spin in 10 of 14, some of them measured on thicker crystals, and two hosts' ionisation energies missed by 3% on average. Before doubtful measurements were set aside those were 25 of 29, 10 of 15 and, for three hosts, 6%. No formation energy was checked against a measurement. In r²SCAN+rVV10, and mostly in Mo and W dichalcogenides, a cell about twice as large moved formation energies and levels by 0.02 eV on average (under 1% of the mean energy or gap), though a shallow carrier's can move by 0.2. In that functional VASP repeated 49 formation energies to 0.02 eV on average (0.7% of their mean size), and 99 levels to under 0.01 eV (0.3% of the gap). In 59 cases from across this kind, a search with three times the starts found an HSE06 state that was over 0.1 eV lower (4% of a typical gap) at 10 of 195 charges, by up to 0.85 eV, though at none in a Mo or W dichalcogenide.", "definitions": "A defect counts as named while its guests stay near their sites and no other atom leaves its own by most of a bond. Other defects of the same atoms, such as swaps, weren't searched in full. Charge transition levels are thermodynamic, between the lowest shapes and spins found at each charge, and include the weakly screened energy of charging a sheet in vacuum. Of the band gaps, only the screened hybrid's and G₀W₀'s have that energy too, so a level just beyond another method's edge (a negative depth) can be inside a free sheet's gap. The screened hybrid's depths can be a few tenths of an eV too large, as its gap is mostly wider than G₀W₀'s and lacks spin–orbit coupling. A substrate or a dielectric would narrow the gap, and make donors and acceptors shallower. A carrier spreads over the cell if its mean weight on the outer half of the atoms is over 60% of that on all. A charge that is only such a carrier isn't counted, and a method that doesn't hold a charge has no value for its levels. A defect that is positive at mid-gap acts as a donor, and one that is negative as an acceptor, while a neutral one may still be a deep trap. There two charges are given where a level lies within 0.1 eV, and a neutral defect's spread carrier counts as given up. The screening length is 2π times the in-plane polarisability. One-electron levels are Kohn–Sham eigenvalues above that method's valence band, aligned by the far atoms with no charge correction. They're among the ten bands on either side of the last filled one, less those that spread over the cell. Without spin or spin–orbit coupling each holds two electrons. HSE06's solid reservoirs have r²SCAN+rVV10's cells, which are scaled to its own minimum unless they hold layers, chains or molecules. In a limit that is rich in one of the host's elements, the monolayer sets the other's, and no further compound is considered. A method in which the monolayer is unstable against its elements has no such limits. Heights count from the bent sheet, and nearest atoms are in Å from the defect's middle, with z along the normal. Moments are Hirshfeld's. A small v is a vacancy.", "notes": ["The bottom of this sheet's conduction band is a weakly bound state near the vacuum level, so depths from it are less sure.", "In HSE06 the level to the charge -2 lies well inside the conduction band, and isn't listed.", "In the screened hybrid the charge +2 is stable over less than 0.15 eV, which is within the method's error."], "host_values": {"lattice_constants_Å": {"HSE06": [2.495], "r²SCAN+rVV10": [2.499], "rev-vdW-DF2": [2.509]}, "bonds_in_HSE06_Å": {"B–N": [1.44]}, "band_gap_eV": {"HSE06": 5.67, "screened hybrid": 7.72, "r²SCAN+rVV10": 5.21, "rev-vdW-DF2": 4.36, "r²SCAN+rVV10 with spin–orbit coupling": 5.21, "G₀W₀ from r²SCAN, on HSE06's structure": 7.34}, "valence_band_from_the_vacuum_eV": {"HSE06": -6.57, "screened hybrid": -7.85, "r²SCAN+rVV10": -6.04, "rev-vdW-DF2": -5.97, "r²SCAN+rVV10 with spin–orbit coupling": -6.04}, "static_screening_length_in_r²SCAN+rVV10_Å": 8.6, "formation_energy_eV_per_formula_unit": {"HSE06": -2.67, "r²SCAN+rVV10": -2.69, "rev-vdW-DF2": -2.55}}, "formation_energy_when_neutral_eV": {"from hcp Hf": {"HSE06": 5.79, "r²SCAN+rVV10": 5.82, "rev-vdW-DF2": 5.68}}, "energy_released_as_the_free_neutral_atom_joins_the_sheet_eV": {"HSE06": 0.32, "r²SCAN+rVV10": 0.87, "rev-vdW-DF2": 0.8}, "charge_with_the_Fermi_level_at_mid_gap": {"HSE06": "0", "screened hybrid": "0", "r²SCAN+rVV10": "0", "rev-vdW-DF2": "0"}, "charges_stable_within_the_gap": {"HSE06": [1, 0, -1], "screened hybrid": [2, 1, 0, -1]}, "charge_transition_levels": [{"transition": "(+2/+1)", "from_the_vacuum_eV": {"HSE06": -7.65, "screened hybrid": -7.79, "r²SCAN+rVV10": -7.63, "rev-vdW-DF2": -7.56, "r²SCAN+rVV10 with spin–orbit coupling": -7.62}, "above_the_valence_band_eV": {"HSE06": -1.08, "screened hybrid": 0.05, "r²SCAN+rVV10": -1.59, "rev-vdW-DF2": -1.58, "r²SCAN+rVV10 with spin–orbit coupling": -1.58}, "below_the_conduction_band_eV": {"HSE06": 6.75, "screened hybrid": 7.67, "r²SCAN+rVV10": 6.79, "rev-vdW-DF2": 5.95, "r²SCAN+rVV10 with spin–orbit coupling": 6.79}}, {"transition": "(+1/0)", "from_the_vacuum_eV": {"HSE06": -4.34, "screened hybrid": -4.37, "r²SCAN+rVV10": -4.34, "rev-vdW-DF2": -4.69, "r²SCAN+rVV10 with spin–orbit coupling": -4.34}, "above_the_valence_band_eV": {"HSE06": 2.22, "screened hybrid": 3.48, "r²SCAN+rVV10": 1.7, "rev-vdW-DF2": 1.28, "r²SCAN+rVV10 with spin–orbit coupling": 1.7}, "below_the_conduction_band_eV": {"HSE06": 3.44, "screened hybrid": 4.24, "r²SCAN+rVV10": 3.5, "rev-vdW-DF2": 3.08, "r²SCAN+rVV10 with spin–orbit coupling": 3.51}}, {"transition": "(0/-1)", "from_the_vacuum_eV": {"HSE06": -1.39, "screened hybrid": -1.2, "r²SCAN+rVV10": -1.34, "rev-vdW-DF2": -1.88, "r²SCAN+rVV10 with spin–orbit coupling": -1.34}, "above_the_valence_band_eV": {"HSE06": 5.18, "screened hybrid": 6.65, "r²SCAN+rVV10": 4.7, "rev-vdW-DF2": 4.09, "r²SCAN+rVV10 with spin–orbit coupling": 4.7}, "below_the_conduction_band_eV": {"HSE06": 0.49, "screened hybrid": 1.07, "r²SCAN+rVV10": 0.5, "rev-vdW-DF2": 0.27, "r²SCAN+rVV10 with spin–orbit coupling": 0.51}}], "agreement_of_the_methods": "HSE06, r²SCAN+rVV10 and rev-vdW-DF2 agree on the sign of the formation energy from the elements, and span 0.14 eV, or 2% of the largest. HSE06, screened hybrid, r²SCAN+rVV10 and rev-vdW-DF2 agree on its charge at mid-gap. From the vacuum, the 4 functionals' (+2/+1) levels span 0.23 eV, or 4% of HSE06's gap. From the vacuum, the 4 functionals' (+1/0) levels span 0.35 eV, or 6% of HSE06's gap. From the vacuum, the 4 functionals' (0/-1) levels span 0.68 eV, or 12% of HSE06's gap.", "states": [{"charge": 2, "method": "HSE06", "net_spin_μB": 2, "structure": "One Hf lies 1.97 Å from the sheet's middle plane, in a hollow, with 3 N at 2.31 (×2) and 2.39 Å and 3 B at 2.53 Å. The sheet bends by 0.2 Å across the cell.", "largest_moments_μB": ["Hf 1.67", "B 0.06", "B 0.05"], "Bader_charges_e": ["Hf +1.51"], "one_electron_levels_in_the_gap_eV": {"HSE06": ["0.89: up, empty, 73% on Hf, 15% on N, 12% on B", "1.26: up, empty, 90% on Hf, 6% on N", "1.88: up, empty, 83% on Hf, 10% on N, 7% on B", "1.93: up, empty, 83% on Hf, 10% on N, 7% on B", "4.48 (×2): up, empty, 39% on B, 31% on Hf, 30% on N", "4.90: up, empty, 61% on B, 31% on N, 8% on Hf", "5.02: up, empty, 56% on B, 28% on N, 16% on Hf", "5.05: up, empty, 62% on B, 28% on N, 10% on Hf", "1.31: down, empty, 79% on Hf, 12% on N, 9% on B", "1.71: down, empty, 68% on Hf, 16% on B, 16% on N", "1.98: down, empty, 85% on Hf, 9% on N, 6% on B", "2.15: down, empty, 62% on Hf, 21% on B, 17% on N", "2.75: down, empty, 81% on Hf, 10% on N, 9% on B", "2.80: down, empty, 81% on Hf, 10% on N, 8% on B", "4.93: down, empty, 52% on B, 24% on Hf, 24% on N", "5.08: down, empty, 62% on B, 31% on N, 7% on Hf", "5.12: down, empty, 50% on B, 25% on Hf, 25% on N", "5.19: down, empty, 60% on B, 29% on N, 10% on Hf"], "r²SCAN+rVV10 with spin–orbit coupling": ["0.07: empty", "0.61: empty", "0.88 (×2): empty", "1.00: empty", "1.27: empty", "1.52 (×2): empty", "2.08: empty", "2.20: empty", "3.72: empty", "3.80: empty", "4.18 (×2): empty", "4.36 (×2): empty", "4.39: empty", "4.43: empty", "4.52 (×2): empty"]}, "charge_correction_eV": 3.86, "nearest_atoms": ["Hf 0.00 0.00 2.16", "N 0.02 -1.40 0.32", "N -1.21 0.73 0.31", "N 1.26 0.73 0.26", "B 1.32 -0.72 0.12", "B 0.03 1.51 0.13", "B -1.27 -0.72 0.09"]}, {"charge": 1, "method": "HSE06", "net_spin_μB": 3, "structure": "One Hf lies 2.04 Å from the sheet's middle plane, in a hollow, with 3 N at 2.44 Å and 3 B at 2.54 Å. The sheet bends by 0.2 Å across the cell.", "largest_moments_μB": ["Hf 2.37", "B 0.09", "B 0.09", "B 0.09", "N 0.05", "N 0.05", "N 0.05"], "Bader_charges_e": ["Hf +0.98"], "one_electron_levels_in_the_gap_eV": {"HSE06": ["0.65: up, filled, 79% on Hf, 13% on N, 9% on B", "1.14 (×2): up, filled, 72% on Hf, 14% on N, 13% on B", "3.10: up, empty, 88% on Hf, 6% on N, 5% on B", "3.62 (×2): up, empty, 82% on Hf, 9% on B, 9% on N", "5.29 (×2): up, empty, 41% on B, 31% on Hf, 27% on N", "5.64: up, empty, 64% on B, 28% on N, 8% on Hf", "3.11: down, empty, 76% on Hf, 13% on N, 11% on B", "3.92 (×2): down, empty, 46% on Hf, 34% on B, 20% on N", "4.04: down, empty, 78% on Hf, 11% on B, 11% on N", "4.77 (×2): down, empty, 74% on Hf, 15% on B, 11% on N"], "r²SCAN+rVV10 with spin–orbit coupling": ["0.26: filled", "0.83: filled", "1.00: filled", "2.21: empty", "2.61: empty", "2.67: empty", "2.80: empty", "3.11: empty", "3.20: empty", "3.32: empty", "3.97: empty", "4.04: empty", "4.50: empty", "4.56: empty", "4.89: empty", "5.07 (×5): empty", "5.20: empty"]}, "charge_correction_eV": 0.96, "nearest_atoms": ["Hf 0.00 0.00 2.18", "N 0.00 -1.43 0.21", "N 1.24 0.72 0.21", "N -1.24 0.72 0.20", "B 1.28 -0.74 0.12", "B 0.00 1.48 0.12", "B -1.28 -0.74 0.11"], "next_states_found": [{"higher_by_eV": {"HSE06": 0.09}, "net_spin_μB": 1, "structure": "One Hf lies 2.11 Å from the sheet's middle plane, in a hollow, with 3 N at 2.47 and 2.51 (×2) Å and 3 B at 2.59 (×2) and 2.66 Å."}]}, {"charge": 0, "method": "HSE06", "net_spin_μB": 2, "structure": "One Hf lies 2.14 Å from the sheet's middle plane, in a hollow, with 3 N at 2.55 Å and 3 B at 2.58 Å.", "largest_moments_μB": ["Hf 1.30", "B 0.11", "B 0.11", "B 0.11"], "Bader_charges_e": ["Hf +0.40"], "one_electron_levels_in_the_gap_eV": {"HSE06": ["2.32: up, filled, 76% on Hf, 13% on N, 11% on B", "2.77 (×2): up, filled, 63% on Hf, 21% on B, 16% on N", "5.04: up, empty, 77% on Hf, 13% on B, 10% on N", "5.36 (×2): up, empty, 72% on Hf, 16% on B, 12% on N", "3.02: down, filled, 84% on Hf, 9% on N, 7% on B", "5.01 (×2): down, empty, 43% on Hf, 38% on B, 18% on N", "5.12: down, empty, 66% on Hf, 19% on B, 15% on N", "5.62 (×2): down, empty, 64% on Hf, 21% on B, 15% on N"], "r²SCAN+rVV10 with spin–orbit coupling": ["1.87: filled", "2.34: filled", "2.51: filled", "2.68: filled", "4.14 (×2): empty", "4.20: empty", "4.43: empty", "4.59: empty", "4.67: empty", "4.76 (×2): empty"]}, "nearest_atoms": ["Hf 0.00 0.00 2.21", "N 0.00 -1.43 0.10", "N 1.24 0.72 0.10", "N -1.24 0.72 0.10", "B 1.27 -0.73 0.09", "B -1.27 -0.73 0.09", "B 0.00 1.47 0.09"], "next_states_found": [{"higher_by_eV": {"HSE06": 0.06}, "net_spin_μB": 2, "structure": "One Hf lies 2.47 Å from the sheet's middle plane, in line with a site of N along the normal, with 1 N at 2.42 Å and 3 B at 2.84 Å. The sheet bends by 0.2 Å across the cell."}, {"higher_by_eV": {"HSE06": 0.3}, "net_spin_μB": 4, "structure": "One Hf lies 2.07 Å from the sheet's middle plane, in a hollow, with 3 N at 2.49 Å and 3 B at 2.52 Å. The sheet bends by 0.2 Å across the cell."}]}, {"charge": -1, "method": "HSE06", "net_spin_μB": 1, "structure": "One Hf lies 2.28 Å from the sheet's middle plane, with 1 N at 2.35 Å and 3 B at 2.41, 2.44 and 2.97 Å. The sheet bends by 0.4 Å across the cell.", "largest_moments_μB": ["Hf 0.65", "B 0.07", "B 0.05"], "Bader_charges_e": ["Hf +0.27"], "one_electron_levels_in_the_gap_eV": {"HSE06": ["0.21: up, filled, 87% on N, 12% on B", "0.35: up, filled, 86% on N, 14% on B", "2.90: up, filled, 76% on Hf, 13% on N, 10% on B", "3.73 (×2): up, filled, 52% on Hf, 30% on B, 18% on N", "5.66: up, empty, 62% on Hf, 20% on B, 18% on N", "0.23: down, filled, 87% on N, 12% on B", "0.37: down, filled, 86% on N, 14% on B", "3.17: down, filled, 75% on Hf, 13% on N, 12% on B", "3.98: down, filled, 44% on Hf, 35% on B, 20% on N", "5.58: down, empty, 48% on Hf, 36% on B, 17% on N"], "r²SCAN+rVV10 with spin–orbit coupling": ["0.21 (×2): filled", "0.34 (×2): filled", "2.57: filled", "2.85: filled", "3.40: filled", "3.49: filled", "3.72: filled", "4.78: empty", "4.93: empty", "5.02: empty", "5.09: empty", "5.19: empty"]}, "charge_correction_eV": 0.97, "nearest_atoms": ["Hf 0.00 0.00 2.64", "N -0.29 0.18 0.31", "B -0.30 -1.27 0.61", "B 0.95 0.90 0.59", "B -1.53 0.89 0.27"], "next_states_found": [{"higher_by_eV": {"HSE06": 0.06}, "net_spin_μB": 1, "structure": "One Hf lies 2.07 Å from the sheet's middle plane, in a hollow, with 3 B at 2.33, 2.38 and 2.66 Å and 3 N at 2.49 and 2.56 (×2) Å. The sheet bends by 0.4 Å across the cell."}, {"higher_by_eV": {"HSE06": 0.22}, "net_spin_μB": 3, "structure": "One Hf lies 2.39 Å from the sheet's middle plane, in line with a site of N along the normal, with 1 N at 2.41 Å and 3 B at 2.71 Å. The sheet bends by 0.3 Å across the cell."}]}], "lowest_neutral_shapes_of_the_search": [{"method": "r²SCAN+rVV10, roughly, in the small cell", "above_the_lowest_eV": 0.0, "net_spin_μB": 2, "structure": "One Hf lies 2.11 Å from the sheet's middle plane, in a hollow, with 3 N at 2.54 Å and 3 B at 2.57 Å."}, {"method": "r²SCAN+rVV10, roughly, in the small cell", "above_the_lowest_eV": 0.15, "net_spin_μB": 2, "structure": "One Hf lies 2.40 Å from the sheet's middle plane, in line with a site of N along the normal, with 1 N at 2.36 Å and 3 B at 2.77 (×2) and 2.79 Å."}, {"method": "r²SCAN+rVV10, roughly, in the small cell", "above_the_lowest_eV": 0.64, "net_spin_μB": 0, "structure": "One Hf lies 2.07 Å from the sheet's middle plane, in a hollow, with 3 B at 2.30 and 2.63 (×2) Å and 3 N at 2.48 and 2.50 (×2) Å. The sheet bends by 0.2 Å across the cell."}, {"method": "r²SCAN+rVV10, roughly, in the small cell", "above_the_lowest_eV": 0.78, "net_spin_μB": 0, "structure": "One Hf lies 2.32 Å from the sheet's middle plane, bridging two atoms, with 1 N at 2.27 Å and 3 B at 2.27 and 2.97 (×2) Å. The sheet bends by 0.2 Å across the cell."}], "run_times": ["r²SCAN+rVV10 single point in our DFT code (50 atoms): 9 s on 4 vCPUs (AMD EPYC).", "r²SCAN+rVV10 rough relaxations of the search, up to eight in turn, in our DFT code, 25 runs (51 atoms): 59 to 6,309 s each on 4 vCPUs (AMD EPYC, Intel Xeon).", "relaxations with a learned potential, and not DFT (51 atoms): 3 s on one shared H100.", "relaxations with the learned potential PET-MAD, and not DFT (51 atoms): 191 s on 16 vCPUs (AMD EPYC).", "r²SCAN+rVV10 single point in our DFT code, 7 runs (162 to 163 atoms): 28 to 405 s each on 16 vCPUs (AMD EPYC, Intel Xeon).", "r²SCAN+rVV10 relaxation in our DFT code, 16 runs (163 atoms): 88 to 1,541 s each on 16 vCPUs (AMD EPYC, Intel Xeon).", "HSE06 single point in our DFT code (162 atoms): 16 s on one H200.", "HSE06 relaxation in our DFT code, 16 runs (163 atoms): 20 to 54 s each on one H200.", "HSE06 search for a lower electronic state in our DFT code, 5 runs (163 atoms): 33 to 191 s each on one H200.", "r²SCAN+rVV10 search for a lower electronic state in our DFT code, 5 runs (163 atoms): 216 to 700 s each on 16 vCPUs (AMD EPYC, Intel Xeon).", "screened hybrid single point in our DFT code (162 atoms): 33 s on one H200.", "screened hybrid single point with a search for a lower electronic state in our DFT code, 5 runs (163 atoms): 114 to 200 s each on one H200.", "rev-vdW-DF2 single point in our DFT code (162 atoms): 27 s on 16 vCPUs (AMD EPYC).", "rev-vdW-DF2 relaxation with a search for a lower electronic state in our DFT code, 5 runs (163 atoms): 355 to 788 s each on 16 vCPUs (AMD EPYC, Intel Xeon).", "r²SCAN+rVV10 spin–orbit single point in our DFT code (162 atoms): 14 s on one H200.", "r²SCAN+rVV10 spin–orbit single point with a search for a lower electronic state in our DFT code, 5 runs (163 atoms): 29 to 96 s each on one H200.", "HSE06 search for a lower electronic state in our DFT code, 2 runs (163 atoms): 1,355 to 2,799 s each on 16 vCPUs (AMD EPYC).", "HSE06 search for a lower electronic state in our DFT code, in which at least one calculation stopped for want of memory (163 atoms): 5,396 s on 16 vCPUs (AMD EPYC).", "HSE06 search for a lower electronic state in our DFT code (163 atoms): 3,310 s on 60 vCPUs (AMD EPYC)."]}